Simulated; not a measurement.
{"formula": "TaMo4Si3", "space_group": "I4/mcm", "property": "optical response and colour of a metal", "method": {"name": "r²SCAN", "program": "dft", "known_error": "In our tests on 21 metals, its reflectance near 633 nm missed the measured one by 4 percentage points in the median, but by 19 to 28 in copper, TiN and AuAl₂, and in an earlier test by 38 in VN."}, "notes": ["The spectrum is that of independent particles, without local fields or spin–orbit coupling. The free electrons' damping isn't calculated, but taken as 0.1 eV. The transitions between bands are smeared by 0.1 eV, and their lifetimes, which would smooth peaks and dips, are left out.", "A reflectance is a flat surface's at normal incidence, and the colour is that of its mirror reflection in daylight. They and ε are means over polarisations. The film is free-standing and has that mean ε, and the sunlight is AM1.5G. The sphere is far smaller than the wavelength, and a value for a range is a mean over photon energy.", "The lowest plasmon is taken as the first energy at which ε₁ rises through zero with an ε₂ under 2, or under 5 if that zero is sharp. The strongest peak of energy loss can lie far higher. Over 8 eV ε₁ often grazes zero, so the plasmon can be many eV wide, and another zero could have counted. Its energy hasn't been tested against measurement."], "values": {"unscreened_plasma_energy_of_free_electrons_eV": 3.37, "least_unscreened_plasma_energy_over_polarisations_eV": 2.99, "polarisation_of_plasmon_and_onset": "across c", "lowest_plasmon_eV": 21.91, "interband_onset_eV": null, "reflectance_percent": {"450 nm": 48, "550 nm": 54, "633 nm": 56, "650 nm": 56}, "permittivity_at_633_nm": {"ε1": 0.68, "ε2": 23}, "interband_ε2": {"0.5 eV": 107, "0.75 eV": 60, "1 eV": 46, "1.25 eV": 43, "1.5 eV": 33, "2 eV": 23, "3 eV": 16, "5 eV": 12}, "colour_CIELAB": {"L*": 79, "a*": -1, "b*": 5, "C*": 6}, "sunlight_absorbed_by_an_opaque_piece_percent": 39, "daylight_through_a_10_nm_film_percent": 20, "width_of_hyperbolic_range_eV": 0.0, "absorption_of_a_small_sphere_in_water_um2_per_um3": {"400 to 700 nm": 13, "700 to 1350 nm": 4.1}, "mean_interband_ε2_from_800_to_2500_nm": 52}, "structure": {"cell": {"a": 9.668, "c": 4.982}, "sites": [["Ta", "4b", 0, 0.5, 0.25], ["Mo", "16k", 0.072, 0.2235, 0], ["Si", "4a", 0, 0, 0.25], ["Si", "8h", 0.172, 0.672, 0]], "relaxed_in": "r²SCAN", "starting_structure": "a calculated one, made by putting other elements into a structure from the Materials Project or the Crystallography Open Database and relaxing it with the learned potential PET-OMat"}, "ground_state": {"method": "r²SCAN", "program": "dft", "energy_above_hull_meV_per_atom": 57, "magnetic_order": "none"}, "notes_on_the_results": {"notes": ["The free electrons' plasma energy is 3.37 eV (3.5 across c and 3.0 along c). The plasmon is given for light polarised across c, where the crystal conducts best. That polarisation's ε₁ first rises through zero at 2.24 eV, but with an ε₂ of 20 that is too damped to count as a plasmon. The lowest zero that is sharp, or has little loss, is the plasmon at 21.91 eV.", "Up to 8 eV, the mean ε₂ of the transitions between bands has a local peak of 11 at 7.4 eV. For light polarised across c, the ε₂ of the transitions between bands is already over 1 at 0.3 eV, the lowest energy that is looked at, so no onset is given. A clear window, in which it stays under 1 just above the plasmon, is looked for only where the plasmon lies under 5 eV.", "At 633 nm, by axis, ε is −0.79 + 22i across c and 3.6 + 25i along c.", "The absorption of a small sphere of it in water has no strong, clear peak between 0.5 and 5 eV, but rises to 42 μm² per μm³ by 5 eV. The sphere's plasmon needs ε₁ near −3.5 and a small ε₂.", "From 4.78 eV to 5.41 eV, ε₁ is negative for one polarisation and positive for another, and that is the widest of several such stretches. But to count as hyperbolic it has to be larger in size than ε₂ in both, and no such range is 0.05 eV wide. Within that stretch it comes nearest at 5.20 eV, where ε is −1.6 + 11i across c and 1.1 + 11i along c."]}, "run_times": {"this_property": ["r²SCAN single point with independent-particle optics (16 atoms, 320 k-points, 80-point k-mesh for the optics, 204 bands, k·p interpolation between the k-points): 98 s on 4 vCPUs (AMD EPYC)."]}}